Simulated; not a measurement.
{"formula": "NaLaIn2Cl6", "space_group": "R3", "property": "Bader charges", "method": {"name": "r²SCAN+rVV10, with Bader's analysis of the density", "program": "our DFT code", "known_error": "In our tests on over 100 crystals, our DFT code's and VASP's mean charges of an element differed by 0.01 e in the median, and by about 0.3 e at most, in perchlorates, where our DFT code's match a calculation with all the electrons."}, "notes": ["A Bader charge is not an oxidation state: in a salt it's usually smaller, and in an alloy it also counts how the atoms share the space.", "Our own script averages the atoms' charges, and gives any maximum of the density on a bond between two like atoms of a non-metal or metalloid to those atoms.", "The remaining notes are on the crystal's structure and ground state.", "The gap of a halide in r²SCAN+rVV10 is typically 25 to 35% too narrow, by our tests."], "values": {"mean_charges_e": {"Na": 0.89, "La": 2.11, "In": 0.81, "Cl": -0.77}, "mean_basin_volumes_Å3": {"Na": 9.1, "La": 20.8, "In": 33.6, "Cl": 34.4}}, "structure": {"cell": {"a": 7.648, "c": 17.979}, "sites": [["Na", "3a", 0, 0, 0], ["La", "3a", 0, 0, 0.4968], ["In", "3a", 0, 0, 0.2689], ["In", "3a", 0, 0, 0.7734], ["Cl", "9b", 0.0894, 0.7301, 0.0641], ["Cl", "9b", 0.0936, 0.3568, 0.568]], "relaxed_in": "r²SCAN+rVV10", "starting_structure": "a calculated one from the Alexandria database"}, "ground_state": {"method": "r²SCAN+rVV10", "program": "our DFT code", "energy_above_hull_meV_per_atom": 74, "magnetic_order": "none"}, "run_times": {"this_property": ["Our DFT code, r²SCAN+rVV10 single point with Bader charges (10 atoms, 5×5×5 k-mesh): 37 s on 4 vCPUs (Intel Xeon)."]}}